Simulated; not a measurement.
{"formula": "Ag6TeS2", "space_group": "C2/c", "property": "elastic stiffness", "method": {"name": "r²SCAN, from the stresses under small strains with the atoms relaxed, at 0 K", "program": "dft", "known_error": "In our tests of r²SCAN on semiconductors and insulators without moments, the bulk modulus was typically 6% from the measured one (167 crystals), and the shear modulus 4%, mostly too high (57)."}, "notes": ["The values leave out spin–orbit coupling.", "The remaining notes are on the crystal's structure and ground state.", "r²SCAN puts Cu's and Ag's filled d levels too high, so such a compound's gap is typically 0.6 to 1.1 eV too narrow, and can close."], "caution": "Some of these results are doubtful; see the notes after them.", "values": {"bulk_modulus_GPa": null, "shear_modulus_GPa": null, "young_modulus_GPa": null, "poisson_ratio": null, "elastically_stable": null, "elastic_constants_GPa": null, "density_g_per_cm3": 7.08}, "structure": {"cell": {"a": 14.929, "b": 7.002, "c": 9.158, "beta": 124.72}, "sites": [["Ag", "8f", 0.0924, 0.233, 0.1995], ["Ag", "8f", 0.1076, 0.461, 0.928], ["Ag", "8f", 0.1347, 0.1323, 0.5743], ["Te", "4e", 0, 0.929, 0.25], ["S", "8f", 0.1808, 0.4579, 0.7389]], "relaxed_in": "r²SCAN", "starting_structure": "a calculated one from the Alexandria database"}, "ground_state": {"method": "r²SCAN", "program": "dft", "energy_above_hull_meV_per_atom": 29, "magnetic_order": "none"}, "notes_on_the_results": {"notes": ["A strain of about 1% moves atoms by up to 0.46 Å, too far for the stresses to be taken as linear in it, so there are no reliable elastic constants. The crystal is very soft along that motion, or unstable. Atoms of the site Ag2, counting that element's sites in the structure's order, move furthest, one of them roughly along [101], under the strain ε₅ = +1.5%, ε₆ = −1.5% (x along a and y in the plane of a and b).", "A linear fit to the stresses all the same gives, in GPa, C₁₁ = 37.8, C₁₂ = 38.3, C₁₃ = 36.6, C₂₂ = 64.5, C₂₃ = 30.9, C₃₃ = 68.1, C₄₄ = 6.7, C₅₅ = 9.8, C₆₆ = 5.6, C₁₅ = 1.4, C₂₅ = 1.7, C₃₅ = 1.1, C₄₆ = −6.1 (atoms relaxed under strains of about 1%, x along a and y in the plane of a and b). By those the crystal would be mechanically unstable, but such a fit can't show that it is. These numbers may be far off, and don't count as results."]}, "run_times": {"this_property": ["r²SCAN relaxation in a fixed cell for the elastic constants, 8 runs (18 atoms, 144 k-points): from 51 s (6 steps) to 7.2 min (10 steps) on 16 vCPUs (Intel Xeon), summing to 23 min."]}}